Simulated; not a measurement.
{"formula": "SrPdPt", "space_group": "Imma", "property": "relaxed structure and formation energy", "method": {"name": "r²SCAN", "program": "our DFT code", "known_error": "On alloys and other crystals with few anions or none in our tests, it missed measured formation enthalpies by 0.05 eV per atom and volumes by 1.5% on average. Its competing phases and elements may have used any of our builds. Put on one zero, their energies agreed within 0.13 meV per atom in nine of ten, but about one magnetic run in fifty ended in another state."}, "notes": ["A learned potential took the relaxation's first steps, and DFT finished it. No distortion of lower symmetry was looked for, except any that an order of spins or orbitals brings, so the crystal may be unstable against one.", "The values with spin–orbit coupling rest on a further run, with no atom moved. All the others leave it out. In our tests on six compounds, our DFT code and VASP differed by 0.01 eV per atom on average in the coupling's effect on the formation energy.", "The hull is built from a list of measured and predicted phases of these elements, in the same method. Most of those were relaxed by a learned potential and then loosely by DFT, which in a few left the potential's cell as it was.", "In our tests the cohesive energies of 22 transition metals missed by 0.4 eV per atom on average, and a compound carries its elements' errors in proportion.", "The states at the Fermi level are averaged over about 0.1 eV.", "The formation energy is relative to fcc Sr (ferromagnetic in r²SCAN, unlike the real metal; the moments lower that metal by about 8 meV per Sr atom), fcc Pd (ferromagnetic in r²SCAN, unlike the real metal; the moments lower that metal by about 10 meV per Pd atom) and fcc Pt.", "Our list of phases has no other structure of this formula, so none was compared."], "values": {"formation_energy_eV_per_atom": -0.813, "energy_above_hull_meV_per_atom": 0, "cohesive_energy_eV_per_atom": 4.67, "band_gap_eV": 0.0, "states_at_fermi_level_per_eV_per_atom": 0.52, "unenhanced_sommerfeld_coefficient_mJ_per_K2_per_mol_of_atoms": 1.23, "density_g_per_cm3": 10.75, "volume_Å3_per_atom": 20.04, "magnetic_order": "none", "formation_energy_with_spin_orbit_eV_per_atom": -0.791, "band_gap_with_spin_orbit_eV": 0.0, "states_at_fermi_level_with_spin_orbit_per_eV_per_atom": 0.55, "dimensions_of_bonding": 3, "is_polar": false, "nearest_neighbours_Å": {"Pt–Pt": 2.75, "Pd–Pt": 2.77, "Sr–Pd": 3.23}, "neighbours": {"Sr": "6 Pd (4 at 3.23 and 2 at 3.27 Å), 6 Pt (2 at 3.24 and 4 at 3.26 Å) and 4 Sr (2 at 3.39 and 2 at 3.40 Å)", "Pd": "4 Pt at 2.77 Å, 2 Pd at 2.78 Å and 6 Sr (4 at 3.23 and 2 at 3.27 Å) [icosahedron]", "Pt": "2 Pt at 2.75 Å, 4 Pd at 2.77 Å and 6 Sr (2 at 3.24 and 4 at 3.26 Å) [icosahedron]"}, "lowest_mixture_of_other_formulas": [{"formula": "Sr2Pd3Pt", "space_group": "R-3m", "share_of_atoms": 0.5, "formation_energy_eV_per_atom": -0.739, "structure_is_by_analogy": true}, {"formula": "Sr2PdPt3", "space_group": "R-3m", "share_of_atoms": 0.5, "formation_energy_eV_per_atom": -0.882, "structure_is_by_analogy": true}], "energy_above_that_mixture_meV_per_atom": -3}, "structure": {"cell": {"a": 5.504, "b": 5.566, "c": 7.85}, "sites": [["Sr", "4e", 0, 0.25, 0.6232], ["Pd", "4a", 0, 0, 0], ["Pt", "4c", 0.25, 0.25, 0.25]], "relaxed_in": "r²SCAN", "before_relaxation": {"source": "a calculated one from the Open Quantum Materials Database", "space_group": "Imma", "cell": {"a": 5.54, "b": 5.605, "c": 7.909}, "sites": [["Sr", "4e", 0, 0.25, 0.623], ["Pd", "4a", 0, 0, 0], ["Pt", "4c", 0.25, 0.25, 0.25]]}}, "notes_on_the_results": {"notes": ["The relaxed crystal is itself among the listed phases, one from OQMD.", "No lower state came from starting with parallel or opposed spins."]}, "run_times": {"relaxation_and_ground_state": ["The learned potential PET-MAD, first guess at the structure, which DFT may not use (6 atoms): 14 s on 4 vCPUs (AMD EPYC).", "Our DFT code, r²SCAN single point, 11 runs: from 7 s (6 atoms, 384 k-points, light settings) to 28 s (12 atoms, 150 k-points, spin-polarised, light settings) on 4 vCPUs (AMD EPYC), summing to 2.4 min.", "Our DFT code, r²SCAN single point, 2 runs (12 atoms, spin-polarised, light settings): 12 s (160 k-points) and 17 s (192 k-points) on 16 vCPUs (AMD EPYC).", "Our DFT code, r²SCAN relaxation (6 atoms, 300 k-points, 4 steps): 14 s on 4 vCPUs (AMD EPYC).", "Our DFT code, r²SCAN single point with band energies (6 atoms, 7×7×7 k-mesh, bands at 280 k-points): 4 s on 16 vCPUs (AMD EPYC).", "Our DFT code, r²SCAN single point with density of states (6 atoms, 6×6×6 k-mesh, 12×12×12 k-mesh for the density of states): 15 s on 4 vCPUs (AMD EPYC).", "Our DFT code, r²SCAN+SOC single point with density of states (6 atoms, 6×6×6 k-mesh, 12×12×12 k-mesh for the density of states): 20 s on 16 vCPUs (AMD EPYC).", "Together these used 27 vCPU-minutes."]}}